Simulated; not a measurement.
{"formula": "Rb2UNbO6", "space_group": "Fm-3m", "property": "magnetic ground state among collinear orders", "method": {"name": "r²SCAN+U (U = 1 eV on uranium)", "program": "dft", "known_error": "On oxides and halides of Ce and uranium we have tested it on only two measured magnets, which are too few to give its error."}, "notes": ["The moments are spins alone, and a site's is that within a sphere whose radius is about 0.4 of its atom's shortest bond.", "The values with spin–orbit coupling rest on a further run, with no atom moved and the spins started along c. All the others leave it out. A small change in an actinide's spin doesn't show that the coupling matters little.", "The moments on uranium are the spins alone, without the orbital moment, which opposes the spin and is usually as large or larger. The real moments on uranium, and their order, may be quite different, or they may vanish.", "In our tests on UO₂, CeO₂ and CeF₃, the gap in r²SCAN+U was about 1 to 3 eV too narrow (against the measured gaps in Chen and Kaltsoyannis, J. Phys. Chem. C 126, 11426, 2022; Lukens et al., Chemical Science, 2023; and Itoh et al., Journal of Luminescence, 2009).", "With spin–orbit coupling a gap in r²SCAN+U is usually too narrow, so it needn't be nearer the real one than the gap without."], "caution": "Some of these results are doubtful; see the notes after them.", "values": {"magnetic_order": "antiferromagnetic", "kind_of_order_is_decided_in_this_method": true, "net_moment_μB_per_formula_unit": 0.0, "site_moments_μB": {"U": [0.92, -0.92]}, "with_spin_orbit": {"sizes_of_spin_moments_μB": {"U": 0.85}}, "without_it_on_the_same_k_points": {"sizes_of_spin_moments_μB": {"U": 0.92}}, "list_of_orders": [{"order": "the ground state's order (spins opposed in half of the U–U pairs at 5.92 Å)", "energy_meV_per_magnetic_atom": -1.5}, {"order": "spins opposed in 2/3 of the U–U pairs at 5.92 Å", "energy_meV_per_magnetic_atom": -0.3}, {"order": "parallel spins", "energy_meV_per_magnetic_atom": 0}, {"order": "no moments", "energy_meV_per_magnetic_atom": 893}]}, "structure": {"cell": {"a": 8.375}, "sites": [["Rb", "8c", 0.25, 0.25, 0.25], ["U", "4a", 0, 0, 0], ["Nb", "4b", 0.5, 0.5, 0.5], ["O", "24e", 0.2599, 0, 0]], "relaxed_in": "r²SCAN+U (U = 1 eV on uranium)", "starting_structure": "a calculated one from the Alexandria database"}, "ground_state": {"method": "r²SCAN+U", "program": "dft", "energy_above_hull_meV_per_atom": 27}, "notes_on_the_results": {"notes": ["By their coarse meshes of k-points, the list's energies can be several meV off.", "Spins are opposed in half of the U–U pairs at 5.92 Å and in all at 8.38 Å. The spins form alternating (111) layers, 4.8 Å apart.", "This is the lowest state found from four collinear starts. The list's distances and energies, per U, are from rougher runs with fewer k-points, on the structure relaxed from parallel spins. With the full k-points, and relaxed only where that promised a gain, this state lies 1.4 meV per U below parallel spins. Relaxing this order promised next to no gain, so its structure is the one to which the parallel start relaxed. In the list, the state at +893 is a metal.", "The electrons with a U may settle in several states, and this is the lowest that a search found in this cell."]}}